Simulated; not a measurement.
{"formula": "B2TeO5", "space_group": "C2/c", "property": "refractive index and optical absorption", "method": {"name": "r²SCAN+rVV10 by independent particles, moved to HSE06's gap, without excitons, local fields, phonons or spin–orbit coupling", "program": "dft", "known_error": "In our tests on 54 crystals with direct gaps over 1.2 eV, it missed the refractive index measured below the gap by 3% on average, while Abbe numbers were about a quarter too high, and absorption near the edge was often only half the measured."}, "notes": ["Local fields would lower the index and the absorption most for light polarised perpendicular to its layers. In our tests on four layered semiconductors, that index less the one within the layers was 0.2 to 0.6 too high, so a large birefringence may be half the real one, and a small one many times too small or of the wrong sign. If p, d or f levels of Te form a band edge, spin–orbit coupling mixes them, which can brighten a weak or forbidden transition, though not one that parity forbids.", "Coordinates of k are in the reciprocal axes of the conventional cell.", "The remaining notes are on the crystal's structure and ground state.", "The gap in r²SCAN+rVV10 is typically 20 to 30% too narrow, by our tests."], "structure": {"cell": {"a": 9.459, "b": 10.021, "c": 9.018, "beta": 102.92}, "sites": [["B", "8f", 0.1142, 0.2142, 0.1539], ["B", "8f", 0.17, 0.4152, 0.0294], ["Te", "8f", 0.1856, 0.0879, 0.6384], ["O", "8f", 0.0771, 0.0857, 0.115], ["O", "8f", 0.0911, 0.3027, 0.0299], ["O", "8f", 0.1502, 0.4887, 0.8969], ["O", "8f", 0.1735, 0.2564, 0.2972], ["O", "8f", 0.2235, 0.0407, 0.8509]], "relaxed_in": "r²SCAN+rVV10", "starting_structure": "a calculated one from the Alexandria database"}, "values": {"refractive_index_at_long_wavelengths": 1.75, "electronic_permittivity": 3.08, "refractive_index_at_589_nm": 1.78, "refractive_index_at_589_nm_by_polarisation": {"along a": 1.73, "perpendicular to the ab plane": 1.8, "along b": 1.82}, "birefringence_at_long_wavelengths": 0.083, "birefringence_at_589_nm": 0.087, "abbe_number": 38, "onset_of_direct_absorption_at_1_per_μm_eV": 5.16, "onset_above_band_gap_eV": 0.16, "onset_of_direct_absorption_at_10_per_μm_eV": 5.25, "direct_absorption_at_589_nm_per_μm": 0, "efficiency_of_an_ideal_solar_cell_0.5_μm_thick_by_direct_absorption_percent": 0.0}, "ground_state": {"method": "r²SCAN+rVV10", "program": "dft", "energy_above_hull_meV_per_atom": 90, "magnetic_order": "none"}, "notes_on_the_results": {"notes": ["Every transition is moved up by 1.07 eV, which makes the least direct gap 5.06 eV, as in HSE06. The band gap in HSE06 is 4.99 eV, and without phonons nothing is absorbed between the two.", "The transition across r²SCAN+rVV10's least direct gap, at a point near k = (0.76, 0.01, −0.64), is weak: its Kane energy 2|p|²/m is 0.03 eV, as a mean over polarisations. The first transition at that point whose mean Kane energy is 1 eV or more lies 2.31 eV higher.", "The polarisations' onsets lie close together: their spread, from where one reaches 1 per μm to where all do, is 0.07 eV.", "Up to 12 eV, the mean ε₂, smoothed by 0.1 eV, has 5 peaks, of which the lowest in energy and the most prominent are 1.0 at 5.3 eV, 1.7 at 6.5 eV, 3.7 at 8.4 eV and 3.0 at 9.8 eV.", "The onsets share the error of HSE06's gap. In our tests on crystals other than halides to which it gave 4 to 6 eV, HSE06 missed 14 measured band gaps by 0.4 eV on average, nearly always too narrow, and 28 edges of absorption by as much, either way."]}, "run_times": {"this_property": ["HSE06 single point with band energies (32 atoms, 16 k-points, bands at 6 k-points): 23 s on 16 vCPUs (Intel Xeon).", "r²SCAN+rVV10 single point with independent-particle optics (32 atoms, 45 k-points, 196 bands, k·p interpolation between the k-points): 39 s on 16 vCPUs (AMD EPYC).", "r²SCAN+rVV10 single point with independent-particle optics (32 atoms, 45 k-points, 1 k-point for the optics, 54 empty bands): 25 s on 16 vCPUs (AMD EPYC).", "Together these used 23 vCPU-minutes."]}}